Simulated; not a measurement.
{"formula": "FeCO3", "space_group": "C2/c", "property": "the bulk modulus, at the volume where the RPA's energy is least", "method": {"name": "the RPA on the bulk modulus, starting from the crystal as relaxed in r²SCAN+U (U = 2.5 eV on Fe)", "program": "VASP 6.6.1; our DFT code", "by_quantity": ["bulk modulus: RPA; Reuss's bound; only a stand-in for this quantity"], "in_general": "Exact exchange plus correlation in the random-phase approximation (RPA), on r²SCAN's orbitals, at five volumes, without vibrations. The ground state's own method gives the curve's shape. Against measurements listed by Goldzak et al. (2022) and Levämäki et al. (2014), it missed on average by 2% for seven simple insulators, 4% for ten nonmagnetic transition metals and 7% for five soft metals. r²SCAN missed by 3, 8 and 6%. VASP gives the exchange and correlation energies, or our DFT code for a soft metal, and in a check the other repeats them. Our own scripts choose the cells, combine and extrapolate the runs, and fit the curve.", "caveats": ["The error is judged from the energies' scatter and their changes with the settings, and from the error of the volume, on which a modulus depends steeply. It leaves out the RPA's own error."]}, "notes": ["The error is judged from the energies' scatter and their changes with the settings, and from the error of the volume, on which a modulus depends steeply. It leaves out the RPA's own error. The calculations went as far as 24 k-points."], "structure": {"cell": {"a": 8.231, "b": 4.65, "c": 5.779, "beta": 117.69}, "sites": [["Fe", "4c", 0.25, 0.25, 0], ["C", "4e", 0, 0.2483, 0.25], ["O", "4e", 0, 0.5238, 0.25], ["O", "8f", 0.1359, 0.1091, 0.252]], "relaxed_in": "r²SCAN+U (U = 2.5 eV on Fe)", "starting_structure": "a measured one from the Crystallography Open Database"}, "values": {"bulk_modulus_by_the_RPA_in_GPa": "121 (Reuss's bound; only a stand-in for this quantity)"}, "notes_on_the_results": {"notes": ["VASP calculated the energy by the RPA, with exact exchange, on r²SCAN's orbitals, at 8.02, 8.86, 9.79 and 11.96 Å³ per atom. The cell's shape changes as it does under a slight pressure in r²SCAN+U. At each volume, r²SCAN+U relaxed the atoms.", "Bulk modulus by the RPA: 121 ± 18 GPa, at zero pressure and without vibrations. That is at 9.80 Å³ per atom, where its energy is least.", "From the same cells r²SCAN+U gives 119 GPa, at its own 9.79 Å³ per atom. The two methods' own moduli differ by no more than the error, so this doesn't settle which is the larger.", "Both methods' values here are for a cell whose shape is free, which is Reuss's bound. This crystal yields unevenly, so in r²SCAN+U Hill's mean, which a ground state's stiffness gives, is about 4% higher. That difference comes from the definition, and not from the method.", "At those volumes the RPA's energy lies 178, 39, 0 and 116 meV per atom above the lowest of them, and r²SCAN+U's figures are 173, 40, 0 and 117.", "A fifth volume, of 10.82 Å³ per atom, gave no energy. r²SCAN's electrons, on which the RPA rests, did not reach self-consistency.", "It was run with spin, in the magnetic order that it was relaxed in. r²SCAN's orbitals give it up to 3.5 μB on an atom at the smallest volume, and 3.6 at the largest.", "r²SCAN+U's curve is scaled and tilted to fit the RPA's energies, which scatter about it by 1.9 meV per atom. The symmetry is kept, so nothing here tests whether the crystal is stable."], "on_the_method": {"uncertainty_of_the_calculation": {"bulk modulus": "18 GPa"}}}, "run_times": {"this_calculation": ["Our DFT code, r²SCAN+U relaxation in a fixed cell, 11 runs (20 atoms, 224 k-points, spin-polarised): from 77 s (1 step) to 12 min (5 steps) on 16 vCPUs, summing to 86 min."]}}